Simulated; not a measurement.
{"formula": "MgSiO3", "space_group": "C2/c", "property": "large polarons", "method": {"name": "r²SCAN, by Fröhlich's model and Feynman's solution of it, from the band masses, the Born charges and the vibrations at Γ", "program": "dft", "known_error": "In our tests on six simple semiconductors and halides, the electrons' coupling lay within 20% of the value that follows from measurements in five (listed by Devreese, arXiv:cond-mat/0004497) and was half of it in CuCl (whose measured phonon we took from memory), and holes, edges of d or f bands and compounds of Pb, Bi or Po weren't tested."}, "notes": ["Masses are in electron masses, at the polar phonons' energy from each band edge, and α is the Fröhlich coupling. The model leaves out short-range forces, which can trap a carrier whatever its α.", "Here k is in the reciprocal vectors of the cell that is given.", "The remaining notes are on the crystal's structure and ground state.", "A real form can lie above another if it is made at high pressure or temperature. DFT can also misrank two forms, as r²SCAN puts rutile above anatase, and hcp Co above bcc.", "The gap in r²SCAN is typically 20 to 30% too narrow, by our tests."], "caution": "Some of these results are doubtful; see the notes after them.", "values": {"electron_frohlich_coupling": 1.87, "electron_polaron_binding_meV": 164, "electron_polaron_mass_m_e": 0.61, "hole_frohlich_coupling": 5.42, "hole_polaron_binding_meV": 510, "hole_polaron_mass_m_e": null, "mean_longitudinal_polar_phonon_meV": 86}, "structure": {"cell": {"a": 9.39, "b": 8.818, "c": 4.994, "beta": 102.46}, "sites": [["Mg", "4e", 0, 0.0958, 0.25], ["Mg", "4e", 0, 0.7286, 0.25], ["Si", "8f", 0.2017, 0.4095, 0.2853], ["O", "8f", 0.1211, 0.2655, 0.1322], ["O", "8f", 0.1217, 0.0916, 0.6408], ["O", "8f", 0.1469, 0.4419, 0.5784]], "relaxed_in": "r²SCAN", "starting_structure": "a calculated one from the Materials Project"}, "ground_state": {"method": "r²SCAN", "program": "dft", "energy_above_hull_meV_per_atom": 9, "magnetic_order": "none"}, "notes_on_the_results": {"notes": ["ε∞ is 2.78 and ε₀ is 7.30, and 1/ε∞ − 1/ε₀, as a mean over directions, is 0.221. The longitudinal polar modes that screen most lie between 46 and 140 meV. One mean stands for them only roughly.", "Electrons, at Γ: the conductivity mass is 0.43, and α uses ⟨√m⟩² = 0.43. Summed over the polar modes, α is 1.87, and with a mean phonon of 85 meV the length √(ħ/2mω) is 10.2 Å. The polaron is bound by 164 meV, and its mass is 0.61.", "Holes, at the zone-boundary point k = (1, 0, 0): the conductivity mass is 2.6, and α uses ⟨√m⟩² = 3.8. Summed over the polar modes, α is 5.42, and with a mean phonon of 87 meV the length √(ħ/2mω) is 3.4 Å. The polaron is bound by 510 meV, and its mass is 47. With the band's anisotropy, the coupling is taken to add to the polaron's mass as α = 7.30 would in a round band. By direction and band, the masses run from about 1.2 to 17 or more, so one mass stands for them only roughly. The polaron's mass counts as no value, since at so strong a coupling it rises steeply with any error in α, and the carrier may trap itself.", "The remaining notes are on the crystal's structure and ground state.", "The crystal lies 9 meV per atom above another structure of this formula, a measured one (COD 1548551) in space group P2_1/c."]}, "run_times": {"this_property": ["r²SCAN DFPT Γ-point phonons, permittivity and Born charges with their ground state (20 atoms, 48 k-points): 2.2 min on 16 vCPUs (AMD EPYC).", "r²SCAN single point with band energies, 2 runs (20 atoms, 48 k-points, bands at 105 k-points): 5 to 8 s each on 16 vCPUs (AMD EPYC).", "r²SCAN single point with band energies, 3 runs (20 atoms, 48 k-points): from 4 s (bands at 1 k-point) to 5 s (bands at 8 k-points) on 4 vCPUs (AMD EPYC), summing to 14 s.", "Together these used 40 vCPU-minutes."]}}